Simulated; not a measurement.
{"step": "Si• + H₂ → Si–H + H", "site": "a dangling bond on Si, backed by two Si and one O", "place": "0.7 Å into the Si from interface 2, squeezed Si(001) under SiO₂", "stack": "SiO₂ on squeezed Si(001)", "series": ["the step X• + H₂ → X–H + H (X is the site's own atom), at the dangling bonds in a stack of SiO₂ on squeezed Si(001)", "X• + H₂ → X–H + H (X is the site's own atom), at the dangling bond that H111 leaves in a stack of SiO₂ on Si(001) (model 3), and in stacks of the same bonding, by the stack's biaxial strain"], "model": "The clean cell has 208 atoms and is 10.7 × 10.7 Å in the plane. It repeats 18 Å of Si and 12 Å of amorphous SiO₂, with no vacuum. In the plane the Si is squeezed by 1.5% from r²SCAN's lattice constant (a = 5.444 Å), and the oxide with it. The film is one small, fully bonded network of about 2.2 g/cm³, which stands in for the glass. The channel's atoms with one, two and three bonds to O number 2, 5 and 2 at interface 1, and 2, 5 and 0 at interface 2. The cell has the bonds of a model of SiO₂ on Si(001). That is one of 48 networks that were annealed by switching bonds under a model of springs, with six H atoms on chosen sorts of site. The learned potential PET-MAD relaxed the lowest, and r²SCAN chose among eight for a low energy, a clean gap, a small field in the channel and a usual density. The cell was aged until 47 anneals and pushes with PET-MAD proposed nothing that r²SCAN put 0.01 eV lower. r²SCAN then relaxed its atoms and its period. A real interface has many local structures, and this is only one. The disorder of so small a cell leaves a built-in field of about 0.5 V/nm in the film, in HSE06, which shifts its levels with depth.", "method": "Plane-wave PAW DFT in our DFT code, with waves that fade out about a cutoff of 510 eV and end at 561, the one k-point (¼, ¼, ¼) and 0.01 eV of Gaussian smearing. A model of springs sketched routes for this step, with its possible partners and the sides from which they meet. A learned potential followed those, and proposed 2 routes. The meta-GGA r²SCAN took a single point at each one's top, and relaxed the ends of each, with all atoms free in a fixed lattice. It ran a climbing-image nudged elastic band of five inner images on 1 of them. The screened hybrid HSE06 then relaxed that route's ends and band again. The values in the double range-separated hybrid HISS and the long-range corrected hybrid LC-ωPBE are single points on HSE06's structures. The values in r²SCAN+rVV10 and the GGA RPBE are single points on r²SCAN's structures. The periodic images of each stage's fitted dipole are removed by this study's own model of layered dielectrics. Every functional's start, top and end were solved with a search for lower electronic states. This is one step at one site of one model, and another mechanism can be lower. The energies have no vibrations, tunnelling or temperature.", "known_errors": "Against 10 measured activation energies of H₂'s reaction with dangling bonds and of the H's loss, with zero-point terms, HSE06 was 0.35 eV off on average (16% of their size). That missed our marks, but beat predicting no change between like cases. The others' mean misses were: HISS 0.36 eV (17%), r²SCAN 0.39 eV (18%). At the Si and Ge of a channel, its barriers counted from H₂ in the gas were on average 0.33 eV too low (21%), and its energies to free an H atom 0.48 eV too high (18%). Some of the measured barriers count from H₂ dissolved in the oxide, which could move that first error by 0.1 eV (6%) either way. Those are all in Si, SiGe, SiC or SiO₂, and no other material's, passivant's or step's energy was checked. In 162 cases drawn at random, a wider search from another seed found a top over 0.1 eV lower in r²SCAN for 11, by up to 1.05 eV (65% of its barrier). In 124 cases, VASP's r²SCAN barrier on the same structures differed by 0.01 eV on average (0.9%). A site alone was relaxed once from the clean stack's structure, with no search for lower forms. ", "notes": ["In HSE06 and r²SCAN the H that is given off ends bonded to Si12, and not as a free atom."], "conventions": "The reaction energy is the end's less the start's. Each is this route's own local minimum, with the reactants or the products side by side, and their lowest form can lie well under it. Atoms keep their numbers in the clean stack, but for added ones and the site's own H, which follow those, and z runs across the layers. Each near atom is given in one periodic image, so a bond may cross the cell's edge. An IAO charge is an atom's charge in our DFT code's intrinsic atomic orbitals.", "bonds_in_HSE06": {"broken": ["Si12–Si20", "H209–H210"], "formed": ["Si1–H209", "Si12–H210"]}, "barrier_eV": {"HSE06": 0.43, "HISS": 0.58, "LC-ωPBE": 0.71, "r²SCAN": 0.38, "r²SCAN+rVV10": 0.39, "RPBE": 0.32}, "reverse_barrier_eV": {"HSE06": 0.41, "HISS": 0.53, "LC-ωPBE": 0.63, "r²SCAN": 0.41, "r²SCAN+rVV10": 0.41, "RPBE": 0.34}, "reaction_energy_eV": {"HSE06": 0.01, "HISS": 0.04, "LC-ωPBE": 0.08, "r²SCAN": -0.02, "r²SCAN+rVV10": -0.02, "RPBE": -0.03}, "eV over the neutral dangling bond alone and H₂ in the gas": {"start": {"HSE06": 0.63, "HISS": 0.6, "LC-ωPBE": 0.61, "r²SCAN": 0.55, "r²SCAN+rVV10": 0.45, "RPBE": 0.89}, "top": {"HSE06": 1.06, "HISS": 1.18, "LC-ωPBE": 1.32, "r²SCAN": 0.94, "r²SCAN+rVV10": 0.84, "RPBE": 1.2}, "end": {"HSE06": 0.64, "HISS": 0.64, "LC-ωPBE": 0.69, "r²SCAN": 0.53, "r²SCAN+rVV10": 0.43, "RPBE": 0.86}}, "eV over the neutral passivated site alone and a free H atom": {"start": {"HSE06": -0.61, "HISS": -0.57, "LC-ωPBE": -0.51, "r²SCAN": -0.78, "r²SCAN+rVV10": -0.85, "RPBE": -0.59}, "top": {"HSE06": -0.18, "HISS": 0.01, "LC-ωPBE": 0.19, "r²SCAN": -0.4, "r²SCAN+rVV10": -0.46, "RPBE": -0.28}, "end": {"HSE06": -0.59, "HISS": -0.52, "LC-ωPBE": -0.43, "r²SCAN": -0.81, "r²SCAN+rVV10": -0.87, "RPBE": -0.62}}, "reaction_energy_between_the_separated_parts_eV": {"HSE06": 1.24, "HISS": 1.17, "LC-ωPBE": 1.13, "r²SCAN": 1.34, "r²SCAN+rVV10": 1.3, "RPBE": 1.48}, "agreement_of_the_functionals": {"spread_of_the_barrier": "0.39 eV, or 91% of HSE06's barrier", "all_give_the_reaction_energy_one_sign": false}, "paths": {"HSE06": {"distance_along_it_angstrom": [0.0, 0.52, 1.06, 1.54, 1.99, 2.48, 3.0], "uncorrected_energy_eV": [0.0, 0.03, 0.19, 0.43, 0.16, 0.05, 0.01], "lengths_angstrom": {"Si1–H209": [2.46, 2.27, 2.01, 1.64, 1.47, 1.46, 1.46], "Si12–Si20": [2.38, 2.38, 2.39, 2.5, 2.62, 2.69, 2.88], "Si12–H210": [2.51, 2.42, 2.26, 1.9, 1.58, 1.56, 1.53], "H209–H210": [0.75, 0.76, 0.79, 1.06, 1.65, 2.02, 2.23]}}, "r²SCAN": {"distance_along_it_angstrom": [0.0, 0.09, 1.08, 1.56, 1.99, 2.31, 3.02], "uncorrected_energy_eV": [0.0, 0.0, 0.18, 0.38, 0.14, 0.05, -0.02], "lengths_angstrom": {"Si1–H209": [2.48, 2.47, 2.02, 1.66, 1.48, 1.46, 1.46], "Si12–Si20": [2.39, 2.39, 2.4, 2.51, 2.62, 2.66, 2.79], "Si12–H210": [2.57, 2.55, 2.27, 1.9, 1.59, 1.56, 1.55], "H209–H210": [0.75, 0.75, 0.79, 1.04, 1.61, 1.88, 2.26]}}}, "hydrogen's_vibrations_in_r²SCAN": {"moving_atoms_with_all_others_held": ["H209", "H210"], "harmonic_modes_per_cm": {"start": [300, 369, 465, 515, 712, 4202], "top": ["964i", 638, 731, 827, 942, 1328], "end": [487, 588, 656, 789, 1828, 2313], "H₂ in the gas": [4437]}, "zero_point_energy_to_add_eV": {"barrier": {"H": -0.13, "D": -0.092}, "top_over_H₂_in_the_gas": {"H": 0.0, "D": 0.0}, "reverse_barrier": {"H": -0.136, "D": -0.096}, "reaction_energy": {"H": 0.006, "D": 0.004}}}, "rates": {"about": "Estimates as (kT/h) exp(−barrier/kT), with any zero-point term above, and with no entropy or tunnelling. They are for atoms that already lie as at that end, so the supply of a reactant isn't in them. A barrier under 0.15 eV has none, nor has a path with no top between its ends, or an end that is held or that lies over a dip. The isotope ratio is from the harmonic partition functions of the modes above. An error of 0.1 eV is a factor of 18 at 125 °C, and of 6 at 400 °C.", "forward at 125 °C": {"log10_per_second": {"HSE06": 9.1, "HISS": 7.2, "LC-ωPBE": 5.6, "r²SCAN": 9.8, "r²SCAN+rVV10": 9.6, "RPBE": 10.5}, "spread_in_decades": 4.9, "rate_over_that_with_D_for_every_moving_H": 4.6}, "forward at 400 °C": {"log10_per_second": {"HSE06": 10.9, "HISS": 9.8, "LC-ωPBE": 8.8, "r²SCAN": 11.3, "r²SCAN+rVV10": 11.2, "RPBE": 11.7}, "spread_in_decades": 2.9, "rate_over_that_with_D_for_every_moving_H": 2.8}, "reverse at 125 °C": {"log10_per_second": {"HSE06": 9.5, "HISS": 7.9, "LC-ωPBE": 6.7, "r²SCAN": 9.5, "r²SCAN+rVV10": 9.5, "RPBE": 10.3}, "spread_in_decades": 3.6, "rate_over_that_with_D_for_every_moving_H": 3.6}, "reverse at 400 °C": {"log10_per_second": {"HSE06": 11.1, "HISS": 10.2, "LC-ωPBE": 9.4, "r²SCAN": 11.1, "r²SCAN+rVV10": 11.1, "RPBE": 11.6}, "spread_in_decades": 2.2, "rate_over_that_with_D_for_every_moving_H": 2.2}}, "electrons_in_HSE06": {"gap of Si, eV": 0.95, "start": {"iao_charges": {"H209": 0.02, "H210": -0.03, "Si1": 0.54}, "hirshfeld_spins": {"Si1": 0.49}, "localised orbitals over the valence edge of Si": [{"eV": 0.05, "spin": "up", "filling": 1.0, "largest_shares": {"Si1": 0.37, "Si9": 0.07, "Si10": 0.06, "H209": 0.06}}]}, "top": {"iao_charges": {"H209": -0.06, "H210": -0.04, "Si1": 0.68}, "hirshfeld_spins": {"Si1": 0.18, "H210": 0.17, "Si20": 0.1, "Si12": 0.08}, "localised orbitals over the valence edge of Si": [{"eV": 0.04, "spin": "up", "filling": 1.0, "largest_shares": {"H210": 0.15, "Si20": 0.1, "Si1": 0.09, "H209": 0.08}}, {"eV": 1.08, "spin": "down", "filling": 0.0, "largest_shares": {"H210": 0.16, "Si1": 0.09, "Si20": 0.08, "H209": 0.07}}]}, "end": {"iao_charges": {"H209": -0.11, "H210": -0.09, "Si1": 0.7}, "hirshfeld_spins": {"Si20": 0.34, "H210": 0.09, "Si12": 0.09}, "localised orbitals over the valence edge of Si": [{"eV": 0.6, "spin": "down", "filling": 0.0, "largest_shares": {"Si20": 0.29, "H210": 0.1, "Si12": 0.07}}]}}, "ends_in_HSE06": {"start": [{"atom": "H209", "bonds_angstrom": {"H210": 0.749}}, {"atom": "H210", "bonds_angstrom": {"H209": 0.749}}, {"atom": "Si1", "bonds_angstrom": {"O154": 1.632, "Si10": 2.305, "Si9": 2.313}, "bond_angles_degrees": [111.3, 111.5, 117.5]}], "end": [{"atom": "H209", "bonds_angstrom": {"Si1": 1.462}}, {"atom": "H210", "bonds_angstrom": {"Si12": 1.534}}, {"atom": "Si1", "bonds_angstrom": {"H209": 1.462, "O154": 1.638, "Si9": 2.326, "Si10": 2.336}, "bond_angles_degrees": [105.9, 105.9, 106.8, 107.6, 115.0, 115.9]}]}, "near_atoms_in_HSE06_angstrom": {"start": {"H210": [-0.18, 0.38, -0.73], "H209": [-0.36, -0.35, -0.69], "Si12": [0.83, 1.42, 1.31], "Si2": [2.39, 0.12, 0.08], "O187": [1.89, -1.08, -0.94], "Si1": [-0.57, -2.62, 0.22], "O156": [-2.68, 0.37, -1.11], "Si17": [-0.49, 0.12, 2.78], "Si9": [-1.91, -1.3, 1.56], "Si3": [-0.36, 3.06, 0.05], "O160": [-1.2, 2.56, -1.28], "Si139": [-2.02, 1.44, -2.11], "O207": [-0.99, 0.72, -3.13], "Si6": [-3.43, -0.16, 0.22], "O175": [3.2, 1.18, -0.89], "Si133": [1.95, -1.32, -2.54], "O178": [0.46, -1.48, -3.13], "O154": [-1.31, -3.5, -0.95], "Si142": [-0.53, -0.55, -4.0], "Si10": [0.85, -3.94, 1.47], "Si20": [2.2, 2.76, 2.74], "Si129": [-2.34, -4.07, -2.05], "Si19": [-0.52, -5.23, 2.86]}, "top, those over 0.1 Å from the start": {"H210": [0.0, 0.0, 0.0], "H209": [-0.15, -1.02, -0.24], "Si12": [0.74, 1.3, 1.17], "O187": [1.98, -1.11, -1.0], "Si1": [-0.66, -2.51, 0.24], "O156": [-2.54, 0.33, -1.02], "Si9": [-2.02, -1.32, 1.68], "O207": [-0.88, 0.66, -3.01], "Si133": [2.04, -1.34, -2.6], "O178": [0.55, -1.53, -3.2], "O154": [-1.3, -3.37, -0.99]}, "end, those over 0.1 Å from the start": {"H210": [-0.29, 0.37, 0.01], "H209": [-0.12, -1.69, -0.82], "Si12": [0.56, 1.19, 0.99], "O187": [2.0, -1.1, -1.02], "Si1": [-0.7, -2.61, 0.15], "O156": [-2.61, 0.41, -1.04], "O160": [-1.22, 2.66, -1.35], "O207": [-0.85, 0.64, -2.97], "Si133": [2.06, -1.33, -2.62], "O178": [0.59, -1.53, -3.24], "O154": [-1.58, -3.68, -0.72], "Si10": [0.82, -3.86, 1.42], "Si129": [-2.43, -4.16, -2.01]}}, "run_times": ["r²SCAN relaxation in our DFT code (208 atoms): 33 s on 16 vCPUs (AMD EPYC).", "r²SCAN single point with a search for lower states in our DFT code, 5 runs (207 to 209 atoms): 86 to 265 s each on 16 vCPUs (AMD EPYC, Intel Xeon).", "sketches of the reaction's routes from a model of springs: 4 s on 2 vCPUs (AMD EPYC).", "searches for saddles and their ends with a learned potential, and not DFT (209 atoms): 15 s on one shared H100.", "r²SCAN single point in our DFT code, 2 runs (209 atoms): 82 to 99 s each on 16 vCPUs (AMD EPYC 9755, Intel Xeon 6975P-C).", "r²SCAN relaxation of a reaction's end in our DFT code, 6 runs (207 to 209 atoms): 188 to 462 s each on 16 vCPUs (AMD EPYC, AMD EPYC 9755, Intel Xeon, Intel Xeon 6975P-C).", "r²SCAN elastic band in our DFT code (209 atoms): 2,036 s on 16 vCPUs (Intel Xeon 6975P-C).", "HSE06 relaxation in our DFT code (208 atoms): 219 s on 16 vCPUs (AMD EPYC).", "HSE06 single point with a search for lower states in our DFT code (208 atoms): 24 s on one H200.", "HSE06 relaxation of a reaction's end in our DFT code, 2 runs (209 atoms): 725 to 1,223 s each on 16 vCPUs (Intel Xeon 6975P-C, Intel Xeon Platinum 8259CL).", "HSE06 elastic band in our DFT code (209 atoms): 3,478 s on 32 vCPUs (AMD EPYC).", "HSE06 single point with a search for lower states in our DFT code, 4 runs (207 to 209 atoms): 26 to 36 s each on one H100.", "HSE06 relaxation of a reaction's end in our DFT code (207 atoms): 20 s on one H100.", "HISS single point with a search for lower states in our DFT code, 4 runs (207 to 209 atoms): 40 to 49 s each on one H100.", "HISS single point with a search for lower states in our DFT code (208 atoms): 54 s on one H200.", "RPBE single point with a search for lower states in our DFT code, 5 runs (207 to 209 atoms): 67 to 185 s each on 16 vCPUs (AMD EPYC, Intel Xeon).", "r²SCAN+rVV10 single point with a search for lower states in our DFT code, 5 runs (207 to 209 atoms): 92 to 346 s each on 16 vCPUs (AMD EPYC, Intel Xeon).", "LC-ωPBE single point with a search for lower states in our DFT code, 5 runs (207 to 209 atoms): 53 to 87 s each on one H100.", "r²SCAN displacements of hydrogen in our DFT code, 3 runs (209 atoms): 563 to 1,049 s each on 16 vCPUs (Intel Xeon)."]}